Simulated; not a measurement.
{"formula": "AlSiTe", "space_group": "R-3m", "property": "core-level shift in X-ray photoemission", "of": {"line": "Si 2p", "reference": "silicon, in space group 227"}, "method": {"name": "r²SCAN without spin–orbit coupling, with a core electron taken out of one atom in a supercell of 96 atoms, and the valence electrons relaxed (ΔSCF). Our own script subtracts the reference crystal's result", "program": "VASP 6.6.1, with our DFT code and pydefect 0.10.1 for a charged supercell's images", "known_error": "In our tests on 31 lines of mostly covalent crystals with a gap and no oxygen or halogen, it missed the measured shifts by 0.3 eV on average, usually too high, and by about 0.9 in diamond, AlN and ZnS, while in ionic oxides most shifts were about 1 eV too high."}, "notes": ["The hole leaves the supercell charged. The screening part includes a correction of +0.19 eV for its periodic images, with the electrons' permittivity of 6.8 to 8.9 that our DFT code gives in r²SCAN.", "Counted from the valence band's top, as the known error's measurements of such crystals are too, a shift tells as much of that top as of the atom's charge. Counted from the Fermi level, as most spectra are, the line would lie higher by up to that top's real distance from the conduction band. The top is r²SCAN's, whose error differs between kinds of state, so a small shift between two crystals with unlike tops may be the functional's.", "If the valence band's top is mainly of the p states of Te, spin–orbit coupling would raise it, and the shift with it, by tenths of an eV.", "The reference is counted from its valence band's top, so the shift is higher than it would be from its Fermi level, by up to its gap. The reference's hole is corrected for its periodic images, and that is subtracted with it.", "A positive shift is a higher binding energy than the reference's. The initial-state part is from the level's depth in the ground state, and the screening part is positive where the hole is screened less well than in the reference. Satellites, vibrations and surfaces are left out.", "The level's depth is from the crystal's own cell, and the screening part from two runs of the supercell with the same settings, with the hole and without. There the hole's atom is a species of its own, and the others may have softer PAW files.", "The reference was calculated at its measured structure.", "The remaining notes are on the crystal's structure and ground state.", "Without spin–orbit coupling, a narrow gap in r²SCAN+rVV10 of a compound of Sb, Te, Hg or Tl can be too wide as well as too narrow."], "structure": {"cell": {"a": 3.993, "c": 35.346}, "sites": [["Al", "6c", 0, 0, 0.2458], ["Si", "6c", 0, 0, 0.177], ["Te", "6c", 0, 0, 0.3842]], "relaxed_in": "r²SCAN+rVV10", "starting_structure": "a calculated one, made by putting other elements into a structure from the Materials Project or the Crystallography Open Database and relaxing it with the learned potential PET-OMat"}, "values": {"binding_energy_from_the_valence_band_top_eV": 98.96, "binding_energy_shift_eV": 0.17, "initial_state_part_eV": 0.17, "screening_part_eV": 0.0, "counted_from": "the valence band's top", "reference_counted_from": "the valence band's top"}, "ground_state": {"method": "r²SCAN+rVV10", "program": "our DFT code", "energy_above_hull_meV_per_atom": 0, "magnetic_order": "none"}, "run_times": {"this_property": ["Our DFT code, r²SCAN DFPT permittivity and Born charges with their ground state (6 atoms, 196 k-points, further k-points of its own for the field's response): 19 s on 16 vCPUs (AMD EPYC).", "pydefect, image-charge correction, 2 runs: 2 s each on 4 vCPUs (AMD EPYC).", "Our DFT code, r²SCAN DFPT permittivity and Born charges with their ground state (2 atoms, 9×9×9 k-mesh, further k-points of its own for the field's response): 3 s on 4 vCPUs (AMD EPYC).", "Its runs, timed or not, include those on its reference."]}}